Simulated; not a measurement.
{"formula": "SrHfO3", "space_group": "R-3c", "property": "elastic stiffness", "method": {"name": "r²SCAN, from the stresses under small strains with the atoms relaxed, at 0 K", "program": "dft", "known_error": "In our tests of r²SCAN on semiconductors and insulators without moments, the bulk modulus was typically 6% from the measured one (167 crystals), and the shear modulus 4%, mostly too high (57)."}, "notes": ["The values leave out spin–orbit coupling.", "The remaining notes are on the crystal's structure and ground state.", "The gap in r²SCAN is typically 20 to 30% too narrow, by our tests."], "caution": "Some of these results are doubtful; see the notes after them.", "values": {"bulk_modulus_GPa": null, "shear_modulus_GPa": null, "young_modulus_GPa": null, "poisson_ratio": null, "elastically_stable": null, "elastic_constants_GPa": null, "density_g_per_cm3": 7.61}, "measured": ["Measured on SrHfO3 (orthorhombic perovskite, Pnma): density 7.6 g/cm³.", "Measured on SrHfO3 (perovskite): density 7.74 g/cm³ (from unit-cell volume)."], "structure": {"cell": {"a": 5.8, "c": 14.106}, "sites": [["Sr", "6a", 0, 0, 0.25], ["Hf", "6b", 0, 0, 0], ["O", "18e", 0.4371, 0, 0.25]], "relaxed_in": "r²SCAN", "starting_structure": "a calculated one from the Open Quantum Materials Database"}, "ground_state": {"method": "r²SCAN", "program": "dft", "energy_above_hull_meV_per_atom": 0, "magnetic_order": "none"}, "notes_on_the_results": {"notes": ["A strain of about 1% moves atoms by up to 0.26 Å, too far for the stresses to be taken as linear in it, so there are no reliable elastic constants. The crystal is very soft along that motion, or unstable. Atoms of the site O move furthest, one of them roughly along [21−1], under the strain ε₃ = +1%, ε₄ = +0.7%, ε₅ = −1.3% (x along a and y in the plane of a and b).", "A linear fit to the stresses all the same gives, in GPa, C₁₁ = 270, C₁₂ = 194, C₁₃ = 103, C₃₃ = 253, C₄₄ = 46.6, C₁₄ = 41.3 (atoms relaxed under strains of about 1%, x along a and y in the plane of a and b). Hill's mean of those gives a bulk modulus of 175 GPa and a shear modulus of 27.4 GPa. These numbers may be far off, and don't count as results."]}, "run_times": {"this_property": ["r²SCAN relaxation in a fixed cell for the elastic constants, 4 runs (10 atoms, 5×5×5 k-mesh): from 12 s (6 steps) to 14 s (5 steps) on 16 vCPUs (AMD EPYC), summing to 53 s."]}}